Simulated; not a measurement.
{"formula": "Sr2SnS4", "space_group": "Ama2", "property": "point defect", "of": {"defect": "Sn vacancy"}, "method": {"name": "r²SCAN+rVV10 supercell at one k-point, searched from several starting structures in PBEsol, corrected for its size, and set against HSE06's band edges", "program": "VASP 6.6.1, with our DFT code for the band edges and the permittivity, and pydefect 0.10.1 for the correction", "known_error": "This sort of defect wasn't checked systematically, but donors' levels deeper than 0.1 eV were 0.4 eV from measured ones on average, and anion vacancies' 0.6 eV, and localised holes were up to 0.8 eV too deep; formation energies were 0.5 eV off for Schottky and Frenkel pairs, nearly all in halides, and a like calculation of neutral oxygen vacancies was 0.8 eV off."}, "notes": ["Charges from +4 to −4 were calculated, in a supercell of 56 atoms whose images lie 12.3 Å apart. There, at one mean-value k-point, away from Γ, VASP relaxed 63 defect structures with PBEsol, and then, with r²SCAN+rVV10, the best at each charge that the defect held. A relaxation stops, often at its first step in the second functional, once it is predicted to gain under 4 meV more in the first or 8 meV in the second, and that gain is counted. One that runs out of steps may have up to 50 meV left. The size correction (after Kumagai and Oba) uses a static permittivity of 10.5 to 11.2 by axis.", "The remaining notes are on the crystal's structure and ground state.", "The gap in r²SCAN+rVV10 is typically 20 to 30% too narrow, by our tests."], "caution": "Some of these results are doubtful; see the notes after them.", "values": {"host_band_gap_eV": 3.61, "stable_charges": [3, 2, 0, -2, -3, -4], "further_charges_may_be_stable": true, "transition_levels": [{"charges": "+3/+2", "above_valence_band_eV": 0.09, "below_conduction_band_eV": 3.52}, {"charges": "+2/0", "above_valence_band_eV": 1.46, "below_conduction_band_eV": 2.15}, {"charges": "0/-2", "above_valence_band_eV": 2.31, "below_conduction_band_eV": 1.3}, {"charges": "-2/-3", "above_valence_band_eV": 2.55, "below_conduction_band_eV": 1.06}, {"charges": "-3/-4", "above_valence_band_eV": 2.71, "below_conduction_band_eV": 0.9, "kind": "hole localised at the defect"}], "formation_energy_with_fermi_level_at_valence_band_top_eV": {"+3": -0.48, "+2": -0.39, "+1": 1.2, "0": 2.53, "-1": 5.0, "-2": 7.15, "-3": 9.69, "-4": 12.41}, "formation_energy_with_fermi_level_in_mid_gap_eV": 2.53, "growth_for_these_energies": {"favours_the_defect": "most", "chemical_potentials_from_elements_at_0_K_eV": {"Sn": -1.14}, "in_equilibrium_with": ["the phases into which the crystal would decompose, in its place", "solid SrS from the Materials Project", "solid SrSnS₃ from the Materials Project", "solid Sr₂SnS₅ (structure by analogy)"]}, "opposite_growth": {"chemical_potentials_from_elements_at_0_K_eV": {"Sn": -0.42}, "in_equilibrium_with": ["the phases into which the crystal would decompose, in its place", "solid SrS from the Materials Project", "solid SrSnS₃ from the Materials Project", "solid SrSnS₂ (structure by analogy)"], "adds_to_formation_energy_eV": 0.72}, "unpaired_electrons": {"+3": 1, "+2": 0, "0": 0, "-2": 0, "-3": 1, "-4": 0}, "capture_of_a_carrier": {"charge_before": 2, "captures": "electron", "zero_phonon_line_eV": 2.02, "relaxation_energy_eV": 1.35, "mean_phonon_energy_meV": null, "huang_rhys_factor": null, "classical_barrier_to_nonradiative_capture_eV": null, "emission_peak_if_radiative_eV": 0.68, "emission_width_at_300_K_eV": 0.64}}, "structure": {"cell": {"a": 9.981, "b": 10.312, "c": 7.269}, "sites": [["Sr", "4a", 0, 0, 0], ["Sr", "4b", 0.25, 0.1912, 0.4607], ["Sn", "4b", 0.25, 0.2773, 0.9725], ["S", "4b", 0.25, 0.0701, 0.8145], ["S", "4b", 0.25, 0.4396, 0.7378], ["S", "8c", 0.0546, 0.2742, 0.1646]], "relaxed_in": "r²SCAN+rVV10", "starting_structure": "a measured one from the Crystallography Open Database"}, "ground_state": {"method": "r²SCAN+rVV10", "program": "our DFT code", "energy_above_hull_meV_per_atom": 20, "magnetic_order": "none"}, "notes_on_the_results": {"notes": ["Aligned by the mean electrostatic potential, HSE06's valence-band top lies 0.39 eV below r²SCAN+rVV10's, and its conduction-band bottom 0.17 eV above r²SCAN+rVV10's, whose gap is 3.05 eV with the supercell's settings. These values leave out spin–orbit coupling, which narrows the ground state's gap by 0.02 eV. Unless it is said below, a deep level stays put while those edges move, so its depth changes by that edge's shift.", "The level (+2/0) takes more than one electron at once (negative U), and there the charge +1 lies 0.13 eV higher. The level (0/−2) takes more than one electron at once (negative U), and there the charge −1 lies 0.16 eV higher. At the level (−3/−4) the hole is localised on a single S (one with 4 Sr neighbours). Its energy is taken from the orbital that it empties, in the distorted cell with that orbital filled, since r²SCAN would spread it out, and moves with the valence-band top from r²SCAN to HSE06.", "At a charge of −4, its 4 nearest S (at first 2.39 to 2.43 Å away) move by up to 0.8 Å outwards and 0.1 Å inwards. At a charge of −2, its 4 nearest S (at first 2.39 to 2.43 Å away) move by up to 0.8 Å outwards and 0.7 Å inwards, and two S have formed a bond of 2.13 Å. At a charge of 0, one S atom nearby moves 2.3 Å, into the empty site, and then has 2 S at 2.08 Å. At a charge of +2, one S atom nearby moves 2.4 Å, into the empty site, and then has 3 S at 2.05 to 2.10 Å. At a charge of +3, with one unpaired electron and 90% of the atoms' spin on three S, one S atom nearby moves 2.3 Å, into the empty site, and then has 2 S at 2.01 Å, and 5 atoms have between them formed 3 S–S bonds of 2.00 to 2.11 Å. At a charge of −3 the defect has the localised hole. 78% of its orbital is on one S. The S's 4 bonds to Sr, of 2.88 to 3.02 Å, lengthen by between 0.14 and 0.21 Å. The S moves 0.23 Å relative to those neighbours.", "These energies put the crystal 20 meV per atom above its competing phases of other formulas, which is within the functional's error, so it is taken as level with them, which narrows the chemical potentials' range or fixes them.", "At a charge of +2 the defect can capture an electron from the conduction-band bottom, which frees 2.02 eV. The atoms then rearrange, by 20.5 amu^½ Å in mass-weighted distance, and give 1.35 eV to phonons, so the emission peaks at 0.68 eV. Of that relaxation, 0.17 eV is the correction for the cell's size, mostly for the ions' polarisation beyond it. The motion and its forces are only those within the cell. An atom moves by 1.5 Å or more, so that distance is too long if a like site lies nearer. By the forces that set off that motion, the phonons' mean energy is 21 meV, and so the Huang–Rhys factor is 65. That makes the band 0.39 eV wide at half its height in the cold, and 0.64 eV at 300 K. The two states' parabolas cross 0.08 eV up, which is the classical barrier to capture without light. Any error in HSE06's gap passes into these energies. This capture is at the level (+2/+1), 1.58 eV above the valence-band top and 2.02 eV below the conduction-band bottom. That isn't among the levels above, since the state at a charge of +1 misses being stable by 0.13 eV where it comes nearest. In that state, with one unpaired electron and 79% of the atoms' spin on two S, one S atom nearby moves 2.5 Å, into the empty site, and then has 2 S at 2.05 Å. One pair of parabolas doesn't describe so long a move, so the phonons' energy, the Huang–Rhys factor and the barrier can't be trusted. The electron is taken from its band's edge, though by this method it first traps itself in this crystal, by 0.57 eV, which would lower the zero-phonon line by as much. In our tests in GaN, this method's emission peaks were 0.15 to 0.9 eV too low.", "At a charge of −2 or above, the vacancy's holes can bond the anions around it in many ways. So further starting structures brought those anions together, or moved one towards the empty site. The most promising new structures, if any, were also relaxed in r²SCAN+rVV10, and count where it finds them clearly lower. A still lower one isn't ruled out. That near the valence-band top, and at so high a charge, (+3/+2) may not lie in the gap at all, given the error of the correction for the cell's size.", "With the Fermi level at the conduction-band bottom, Sr on Sn's site and a distant vacancy of Sr together cost 1.1 eV less, so there this vacancy may turn into such a pair. By this method a hole also traps itself in the perfect crystal, by 0.26 eV, so no more than the rest of its depth binds it to the defect.", "With the Fermi level less than 0.19 eV above the valence-band top, or less than 0.51 eV below the conduction-band bottom, its energy is below zero, so it would form until it had pushed the Fermi level back.", "The size correction reaches 3.4 eV, so the energy at a charge of −4 is less sure. The level (+3/+2) lies inside r²SCAN's own valence band, and would leave the gap if it moved with that edge to HSE06's. By this method, the last hole at a charge of +3 is bound hardly more deeply, if at all, than one that traps itself in the perfect crystal, which gains 0.26 eV with its self-interaction avoided. So it may belong or pass to the host, and that charge may not be stable. The charge −3 is stable by only 0.08 eV, which is within this method's error, so it may not be stable at all. At a charge of +2 it has in effect become S on Sn's site beside a vacancy of S. No barrier to that change was calculated, so a plain vacancy may persist, with other levels. Only the nearest neighbours are listed, so longer bonds may be left out. HSE06 often makes so wide a gap too narrow, by a few tenths of an eV or, in the widest, by over 2 eV, so levels may lie further from one edge or both than is given, and one just inside the true gap may be missed. The edges' error also passes into the formation energies of charged states, and of those with a shallow or localised carrier."]}, "run_times": {"this_property": ["Our DFT code, r²SCAN single point, 2 runs (14 atoms): 14 s (32 k-points) and 26 s (108 k-points) on 4 vCPUs (AMD EPYC).", "Our DFT code, r²SCAN single point with band energies (14 atoms, 32 k-points, bands at 55 k-points): 16 s on 16 vCPUs (AMD EPYC).", "Our DFT code, r²SCAN single point with band energies (14 atoms, 32 k-points, bands at 15 k-points): 21 s on 4 vCPUs (AMD EPYC).", "Our DFT code, HSE06 single point with band energies (14 atoms, 18 k-points, bands at 2 k-points): 54 s on 16 vCPUs (AMD EPYC).", "Our DFT code, r²SCAN single point with band energies (14 atoms, 63 k-points, bands at 4 k-points): 15 s on 4 vCPUs (AMD EPYC).", "Our DFT code, r²SCAN DFPT Γ-point phonons, permittivity and Born charges with their ground state (14 atoms, 32 k-points, further k-points of its own for the field's response): 35 s on 16 vCPUs (AMD EPYC).", "pydefect, finite-size charge corrections, 72 runs: 2 to 3 s each on 4 vCPUs, summing to 2.8 min.", "Its runs, timed or not, include those on the perfect crystal, and any on an element, but not those behind its hull of competing phases."]}}